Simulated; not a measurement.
{"fragment": "Si2H6", "formula": "Si2H6", "covered_by": "Ni*, 18 in the cell, or 15.6 a nm²", "face": "NiSi₂(111)", "about": "Part of a network of reactions for the thermal atomic layer deposition of NiSi2 on itself. The slab was cut from the crystal at rev-vdW-DF2's lattice (a = 5.437 Å), and is 10.9 Å thick, with its lowest 50% of atoms held and Si outermost. In rev-vdW-DF2 it had the lowest surface energy of 18 endings of 9 low-index faces that aren't polar, each in its smallest cell, at chemical potentials midway between those of the film's equilibria with its two neighbouring solids. In rev-vdW-DF2's tests of this slab with Cl, CO and an adatom, a finer k-mesh than the energies' moved an energy of adsorption by up to 0.02 eV (2.5%), a wider cell (where the site was the same) by 0.009 eV (1.1%), and more held layers by 0.01 eV (1.2%), where the percentages are of those energies' mean size.", "method": "Plane-wave PAW DFT in our DFT code. rev-vdW-DF2 made the structures and vibrations, from starts that learned potentials proposed, and r²SCAN+rVV10, optB88-vdW and RPBE are single points on those structures. optB88-vdW is close kin to rev-vdW-DF2, so their agreement shows little. RPBE has no dispersion, so it binds large fragments too weakly, to the slab and to each other. A star marks what is adsorbed. Energies are electronic, with no zero-point energy unless they say so. PET-MAD ran with D3 dispersion. The slab is Ni36Si72, with its lowest 54 atoms held, in a cell of 1.15 nm² by 30 Å, with a dipole correction. Its k-mesh is 2×2 shifted for structures and 3×3 shifted for energies, which are extrapolated from a Gaussian smearing of 0.2 eV. Each energy had a search for lower electronic states. rev-vdW-DF2's also tested for a magnet, and the other methods have spin only where it found one. But r²SCAN+rVV10, which favours magnets, was tried with spin on this layer in any case. In a bond or a structure the slab's atoms are marked (s) and the layer's (l), and z is from the slab's highest atom under the layer alone. Atoms count as bonded within 1.22 times the sum of their covalent radii plus 0.1 Å, and hollows of different stacking aren't told apart. Wavenumbers are with the slab held still, so by the reduced mass the stretch of a bond to one of its atoms is too low, by up to about half where that atom is much the lighter. The layer is held still too, so the stretch of a heavy atom's bond to one of its light atoms can be several times too low. The layer serves as the surface. Its atoms stay near their places in the lowest arrangement found in which all touch the slab, and none of the slab's moves by over about 1.8 Å. Each energy is taken against that layer alone. Whatever the equation names is added to the whole layer. Whether such a layer would form, or last at a process's temperature, isn't tested here.", "the_layer_alone_in_rev-vdW-DF2": {"copies_by_their_bonds": {"Ni to 3 Ni and 4 Si": 9, "Ni to 1 Ni and 3 Si": 9}, "contacts_of_bonding_length_between_copies": {"Ni–Ni": 27}, "it_rebuilds_the_face": "It moves atoms of the slab by up to about 1.4 Å."}, "known_errors": ["Against 9 binding energies of H, O and small molecules on Ru, Rh and Ir, derived from measurements, the mean absolute error was 0.33 eV (29% of the mean size) in rev-vdW-DF2, 0.49 (43%) in r²SCAN+rVV10, 0.33 (29%) in optB88-vdW and 0.29 (25%) in RPBE. In rev-vdW-DF2, all of them were too strong. RPBE's error is mostly that of NH₃ and two alkanes, which it binds too weakly or not at all. In rev-vdW-DF2, 7 differences between them of over 0.2 eV (0.61 on average) were 25% off, and 100% had the right sign. So rev-vdW-DF2 missed our pass mark (0.2 eV and 25%, with differences under 50% off and 85% right in sign). Trends between faces are barely tested. No measured case had a halogen, a precursor or a large ligand, or was on Mo or a compound.", "That check is of clean faces. Among spectators only two values were checked, water's binding among O on Ru and CO's barrier to burning among O on Rh (with 0.44 of a layer, against the measured 0.5), and the mean absolute error was 0.18 eV (20% of the mean size) in rev-vdW-DF2, 0.33 (37%) in r²SCAN+rVV10, 0.18 (21%) in optB88-vdW and 0.27 (30%) in RPBE. These are too few for a pass.", "A lower arrangement may exist. A fragment that is no step's reactant has seldom had such a start.", "Of 161 random states and tops on covered faces, a search twice as long from another seed found one lower by over 0.1 eV for 29 (18%), by 1.12 eV at most, and only a higher one for 25. It found one for 1 of the 2 that had none.", "In 14 random cases with no spin in the narrower cells, VASP's r²SCAN+rVV10 gave the saddles' heights over their two ends within 0.008 eV of this program's on average (1.0% of their mean size), and 0.04 eV at worst."], "search": "The learned potential PET-MAD relaxed 40 starts, and then 16 changes to the lowest. The starts brought the free molecule down onto the layer, and as that could bond its centre to the surface, 24 more were docked. Another learned potential relaxed the lowest again, with more starts. DFT relaxed 6 of the proposed structures. The given state is from one that was taken from the path of a step.", "reaction": "Si2H6(g) → Si2H6*", "its_energy_eV": {"clean": {"rev-vdW-DF2": -0.36, "r²SCAN+rVV10": -0.35, "optB88-vdW": -0.44, "RPBE": 0.2}}, "in_rev-vdW-DF2": {"bonded": "Si to 3 Ni and 1 Si; H to 1 Ni (×4); Si to 4 Ni and 1 Si", "bonded_on_the_clean_face": "no bond to the slab", "bonds_to_the_slab_Å": {"Si1–Ni(l)": [2.24, 2.38, 2.4], "Si1–Si(s)": [2.73], "H2–Ni(l)": [1.56], "H4–Ni(l)": [1.59], "Si5–Ni(l)": [2.25, 2.32, 2.46, 2.54], "Si5–Si(s)": [2.79], "H6–Ni(l)": [1.59], "H8–Ni(l)": [1.57]}, "own_bonds_Å": {"Si1–H2": 1.71, "Si1–H3": 1.5, "Si1–H4": 1.71, "Si1–Si5": 2.85, "Si5–H6": 1.72, "Si5–H7": 1.5, "Si5–H8": 1.72}, "bader_charge_e": 0.24, "bader_charges_e": {"Si1": 1.62, "H2": -0.43, "H3": -0.61, "H4": -0.47, "Si5": 1.61, "H6": -0.44, "H7": -0.61, "H8": -0.43}, "work_function_eV": {"the_layer_alone": 4.96, "with_it": 4.81}, "wavenumbers_cm-1": "157 167 234 260 265 296 384 413 507 522 585 615 682 705 1025 1044 1068 1080 1538 1549 1621 1655 2095 2114", "structure_Å": "Si1 0.00 0.00 1.90; H2 0.21 -1.69 2.11; H3 -0.33 0.19 3.35; H4 1.61 0.54 2.09; Si5 -0.18 2.84 1.77; H6 -1.76 2.22 2.06; H7 0.32 2.64 3.16; H8 -0.58 4.49 2.06; Si(s) -0.02 0.30 -0.81; Ni(l) 1.58 1.34 0.73; Ni(l) -0.05 -1.80 0.57; Ni(l) -1.62 1.34 0.74; Si(s) 1.90 3.67 0.10; Ni(l) 0.02 2.61 -0.67; Ni(l) -0.11 4.76 0.59"}, "notes": ["Si2H6* is bound differently on the clean face (no bond to the slab), so the two faces' values are of unlike states."], "doubts": ["Some of these results are doubtful; see the notes after them."], "notes_on_the_results": {"doubts": ["Si2H6* moves an atom of the slab or the layer by 0.79 Å, so it doesn't simply lie on the face as that was cut."]}, "run_times": ["a search for a fragment's layers with the learned potential PET-MAD (135 atoms): 3,081 s on 16 vCPUs (AMD EPYC).", "anneals by molecular dynamics, and relaxations with a learned potential, and not DFT (126 atoms): 50 s on one shared H100.", "relaxations with a learned potential, and not DFT, 2 runs (126 to 134 atoms): 1 to 10 s each on one shared H100.", "rev-vdW-DF2 relaxation of a slab in our DFT code, 9 runs (126 to 134 atoms): 158 to 785 s each on 16 vCPUs (AMD EPYC, Intel Xeon).", "rev-vdW-DF2 single point on a slab in our DFT code, with a search for lower electronic states, 4 runs (126 to 134 atoms): 41 to 900 s each on 16 vCPUs (AMD EPYC, Intel Xeon).", "a search for a fragment's poses with the learned potential PET-MAD (134 atoms): 522 s on 16 vCPUs (AMD EPYC).", "r²SCAN+rVV10 single point on a slab in our DFT code, with a search for lower electronic states, 2 runs (126 to 134 atoms): 452 to 745 s each on 16 vCPUs (Intel Xeon).", "optB88-vdW single point on a slab in our DFT code, with a search for lower electronic states, 2 runs (126 to 134 atoms): 85 to 110 s each on 16 vCPUs (Intel Xeon).", "RPBE single point on a slab in our DFT code, with a search for lower electronic states, 2 runs (126 to 134 atoms): 60 to 114 s each on 16 vCPUs (AMD EPYC, Intel Xeon).", "r²SCAN+rVV10 single point on a slab in our DFT code, with a search for lower electronic states, 2 runs (126 to 134 atoms): 729 to 1,598 s each on 32 vCPUs (Intel Xeon).", "rev-vdW-DF2 force constants of an adsorbate by finite differences in our DFT code, 2 runs (134 atoms): 926 to 946 s each on 16 vCPUs (Intel Xeon)."]}